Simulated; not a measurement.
{"step": "MeCpH* → (MeCp)* + H*", "abbreviations": {"MeCpH": "1-methylcyclopentadiene, C6H8", "MeCp": "methylcyclopentadienyl, C6H7"}, "face": "ZrSi₂(021)", "about": "Part of a network of reactions for the thermal atomic layer deposition of ZrSi2 on itself. The slab was cut from the crystal at rev-vdW-DF2's lattice (a = 3.698, b = 14.789, c = 3.674 Å), and is 8.9 Å thick, with its lowest 56% of atoms held and Si outermost. In rev-vdW-DF2 it had the lowest surface energy, by only 2.8%, of 36 endings of 9 low-index faces that aren't polar, each in its smallest cell, at chemical potentials midway between those of the film's equilibria with its two neighbouring solids. In rev-vdW-DF2's tests of this slab with Cl, CO and an adatom, a finer k-mesh than the energies' moved an energy of adsorption by up to 0.02 eV (1.3%), a wider cell (where the site was the same) by 0.03 eV (2.3%), and more held layers by 0.10 eV (7.1%), where the percentages are of those energies' mean size. By rev-vdW-DF2's static energies this ending would take up more Si even at the film's Si-poor limit, so a lone fragment here binds to a face that would probably be partly covered.", "method": "Plane-wave PAW DFT in our DFT code. rev-vdW-DF2 made the structures and vibrations, from starts that learned potentials proposed, and r²SCAN+rVV10, optB88-vdW and RPBE are single points on those structures. optB88-vdW is close kin to rev-vdW-DF2, so their agreement shows little, and RPBE has no dispersion, so it binds large fragments too weakly. A star marks what is adsorbed. Each fragment is alone in its cell on a clean face, where a film that grows is crowded and rough. Energies are electronic, with no zero-point energy unless they say so. The slab is Zr18Si36, with its lowest 30 atoms held, in a cell of 0.92 nm² by 27.5 Å, with a dipole correction. Its k-mesh is 2×2 shifted for structures and 3×3 for energies, which are extrapolated from a Gaussian smearing of 0.2 eV. Each energy had a search for lower electronic states. rev-vdW-DF2's also tested for a magnet, and the other methods have spin only where it found one. Wavenumbers are with the slab held still, so by the reduced mass the stretch of a bond to one of its atoms is too low, by up to about half where that atom is much the lighter. Reactants and products are each at their lowest found, and apart, from runs that aren't among those timed here. Free molecules and solids were relaxed in rev-vdW-DF2 too, in cells and meshes of their own, and each method has one cutoff for them and the slab. Atoms count as bonded within 1.22 times the sum of their covalent radii plus 0.1 Å, and hollows of different stacking aren't told apart.", "search": "The learned potential PET-MAD began 18 scans and 40 guesses with the bonds half made, and refined the lowest, which it also tried at 24 other places. Another learned potential climbed from 32 copies of the lowest tops. DFT tried 3 of the lowest paths, and a lower one may exist. Moves between sites and conformers are taken to be faster than the step. One calculator jumped between all these structures, which is the likely cause of any warning on its trajectory's energy.", "known_errors": ["Against 15 barriers of small molecules on Ru, Rh, Ir and NiAl, derived from measurements (three are those of functionals that match molecular beams, one of them RPBE), the mean absolute error was 0.41 eV (46% of the mean size) in rev-vdW-DF2, 0.50 (55%) in r²SCAN+rVV10, 0.35 (39%) in optB88-vdW and 0.16 (18%) in RPBE. On average rev-vdW-DF2 put the 7 from the gas 0.56 eV (77%) too low, the 5 splittings on the surface 0.29 eV (31%) too low and the 3 recombinations 0.28 eV (22%) too high. In rev-vdW-DF2, 29 differences between them of over 0.2 eV (0.87 on average) were 58% off, and 86% had the right sign. So rev-vdW-DF2 missed our pass mark (0.2 eV and 25%, with differences under 50% off and 85% right in sign). RPBE met it. Trends between faces are barely tested. No measured case had a halogen, a precursor or a large ligand, or was on Mo or a silicide.", "A random 162 steps were searched again on PET-MAD alone, about three times as hard and from another seed. In rev-vdW-DF2 its top was over 0.1 eV lower (about 14% of a typical barrier) in 24, and that much higher in 11. Only 10 of the lower ones were converged saddles that lead to the products, and those were at most 0.5 eV lower.", "As a test of the program alone, VASP made r²SCAN+rVV10 single points on the same structures for 1099 steps of smaller fragments without spin. Its barriers differed from our DFT code's by a mean 0.004 eV (0.6% of their mean size), and by at most 0.03."], "outcome": "The top is a saddle that was converged on DFT's forces, with a negative curvature along its mode. DFT relaxations from its two sides gave the structures before and after it. Those could stop at 0.05 eV/Å, so either may be a shelf and no true minimum.", "top_above_the_reactants_eV": {"rev-vdW-DF2": 0.77, "r²SCAN+rVV10": 0.85, "optB88-vdW": 0.79, "RPBE": 0.64, "range": "0.21 eV, 28% of their mean size (0.08 eV without RPBE)"}, "top_above_the_free_molecule_eV": {"rev-vdW-DF2": -0.73, "r²SCAN+rVV10": -0.86, "optB88-vdW": -0.68, "RPBE": 0.57, "range": "1.43 eV, 201% of their mean size (0.18 eV without RPBE)", "signs": "differ, but only by RPBE's"}, "reaction_energy_eV": {"rev-vdW-DF2": -0.14, "r²SCAN+rVV10": -0.12, "optB88-vdW": -0.18, "RPBE": -0.29, "range": "0.17 eV, 93% of their mean size (0.06 eV without RPBE)", "signs": "agree"}, "rates": {"about": "By transition-state theory, at kT/h over the highest in free energy of the top and the two sides, with no tunnelling, diffusion or count of equivalent paths. Where two fragments meet, a constant is per site, and is to be multiplied by both coverages. The adsorbate's atoms vibrate harmonically on a rigid slab, with imaginary modes and those under 50 cm⁻¹ raised to that, which understates the entropy of what is loosely bound.", "°C": [200, 300, 400], "forward": {"rev-vdW-DF2_zero_point_change_to_the_top_eV": -0.18, "rev-vdW-DF2_prefactor_over_the_top_at_300_°C_per_s": "4.0e+13", "log10_rate_constant_per_s": {"rev-vdW-DF2": [7.2, 8.4, 9.3], "r²SCAN+rVV10": [6.4, 7.7, 8.7], "optB88-vdW": [7.0, 8.2, 9.1], "RPBE": [8.6, 9.6, 10.3], "range": [2.2, 1.9, 1.6], "range_without_RPBE": [0.8, 0.7, 0.6]}}, "backward": {"rev-vdW-DF2_zero_point_change_to_the_top_eV": -0.07, "rev-vdW-DF2_prefactor_over_the_top_at_300_°C_per_s": "4.7e+12", "log10_rate_constant_per_s": {"rev-vdW-DF2": [3.7, 5.3, 6.4], "r²SCAN+rVV10": [3.1, 4.8, 6.0], "optB88-vdW": [3.1, 4.8, 6.0], "RPBE": [3.5, 5.1, 6.3], "range": [0.6, 0.5, 0.4], "range_without_RPBE": [0.6, 0.5, 0.4]}}, "from_the_gas": {"about": "Of an ideal gas that is trapped at every collision, and then either leaves or takes this step, on 15 sites a nm².", "collisions_per_site_and_s_at_10_Pa": [9000.0, 8200.0, 7600.0], "log10_chance_per_collision": {"rev-vdW-DF2": [0.0, 0.0, 0.0], "r²SCAN+rVV10": [0.0, 0.0, 0.0], "optB88-vdW": [0.0, 0.0, 0.0], "RPBE": [-10.0, -9.0, -8.3], "range": [10.0, 9.0, 8.3], "range_without_RPBE": [0.0, 0.0, 0.0]}}}, "in_rev-vdW-DF2": {"apart": {"MeCpH*": "C to 1 Si (×2)", "(MeCp)*": "C to 1 Zr; C to 1 Si", "H*": "H to 1 Si and 1 Zr"}, "along_the_path": {"before": {"eV_against_the_top_on_the_structures_mesh": -0.24, "parting_C12–H13_Å": 1.12, "bonded": "C to 1 Zr; C to 1 Si"}, "top": {"eV_against_the_top_on_the_structures_mesh": 0.0, "parting_C12–H13_Å": 1.46, "bonded": "C to 1 Zr; C to 1 Si; H to 1 Si"}, "after": {"eV_against_the_top_on_the_structures_mesh": -0.86, "parting_C12–H13_Å": 3.04, "bonded": "C to 1 Zr; C to 1 Si; H to 1 Si and 1 Zr"}}, "at_the_top": {"bonds_to_the_slab_Å": {"C8–Zr(s)": [2.77], "C10–Si(s)": [1.97], "H13–Si(s)": [1.77]}, "own_bonds_Å": {"C1–C5": 1.48, "C5–C6": 1.42, "C6–C8": 1.4, "C8–C10": 1.49, "C5–C12": 1.42, "C10–C12": 1.5}, "bader_charge_e": -0.77, "bader_charges_e": {"C1": 0.02, "C5": -0.0, "C6": -0.1, "C8": -0.19, "C10": -0.53, "C12": -0.07}, "work_function_eV": {"clean": 4.95, "with_it": 3.96}, "d_band_centre_of_the_bonded_atoms_when_clean_eV": 1.31, "largest_move_of_a_slab_atom_Å": 0.25, "wavenumbers_cm-1": "997i 66 92 102 136 158 184 295 342 350 534 584 624 709 778 806 851 881 918 926 938 959 985 1002 1057 1155 1196 1245 1248 1343 1351 1373 1408 1430 1460 2770 2970 2984 3027 3046 3089 3115", "structure_Å": "C1 0.00 0.00 2.80; H2 -0.71 0.73 3.21; H3 0.19 -0.79 3.54; H4 -0.52 -0.50 1.94; C5 1.25 0.63 2.31; C6 1.41 1.99 1.94; H7 0.68 2.78 2.12; C8 2.69 2.19 1.42; H9 3.20 3.15 1.29; C10 3.41 0.89 1.39; H11 4.39 0.85 1.88; C12 2.40 -0.10 1.93; H13 1.86 -0.98 0.91; H14 2.75 -0.97 2.49; Zr(s) 1.38 2.49 -1.00; Si(s) 3.72 0.87 -0.55; Si(s) 1.63 -2.04 -0.48"}}, "notes": ["No barrier was sought between the gas and its adsorbed state."], "run_times": ["a search for a fragment's poses with the learned potential PET-MAD (68 atoms): 417 s on 16 vCPUs (AMD EPYC).", "a search for a step's saddles with the learned potential PET-MAD (68 atoms): 412 s on 16 vCPUs (AMD EPYC).", "rev-vdW-DF2 search for a saddle and its ends in our DFT code, with the learned potential PET-MAD choosing the steps (68 atoms): 667 s on 16 vCPUs (AMD EPYC).", "rev-vdW-DF2 relaxation of a slab in our DFT code (54 atoms): 18 s on 16 vCPUs (AMD EPYC).", "rev-vdW-DF2 single point on a slab in our DFT code, with a search for lower electronic states, 3 runs (54 to 68 atoms): 10 to 330 s each on 16 vCPUs (AMD EPYC, Intel Xeon).", "r²SCAN+rVV10 single point on a slab in our DFT code, with a search for lower electronic states, 2 runs (54 to 68 atoms): 138 to 227 s each on 16 vCPUs (Intel Xeon).", "optB88-vdW single point on a slab in our DFT code, with a search for lower electronic states, 2 runs (54 to 68 atoms): 22 to 75 s each on 16 vCPUs (AMD EPYC, Intel Xeon).", "RPBE single point on a slab in our DFT code, with a search for lower electronic states, 2 runs (54 to 68 atoms): 42 to 74 s each on 16 vCPUs (Intel Xeon).", "searches for saddles and their ends with a learned potential, and not DFT (68 atoms): 17 s on one shared H100.", "rev-vdW-DF2 force constants of an adsorbate by finite differences in our DFT code, 3 runs (68 atoms): 211 to 490 s each on 16 vCPUs (AMD EPYC, Intel Xeon)."]}